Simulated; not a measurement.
{"formula": "La8Ir5Pt", "space_group": "I-4", "property": "Bader charges", "method": {"name": "r²SCAN, with Bader's analysis of the density", "program": "our DFT code", "known_error": "In our tests on over 100 crystals, our DFT code's and VASP's mean charges of an element differed by 0.01 e in the median, and by about 0.3 e at most, in perchlorates, where our DFT code's match a calculation with all the electrons."}, "notes": ["A Bader charge is not an oxidation state: in a salt it's usually smaller, and in an alloy it also counts how the atoms share the space.", "Our own script averages the atoms' charges, and gives any maximum of the density on a bond between two like atoms of a non-metal or metalloid to those atoms.", "Electrons between the atoms, as in an electride, count as an atom's unless the density has a maximum there.", "The values leave out spin–orbit coupling."], "structure": {"cell": {"a": 9.049, "c": 8.961}, "sites": [["La", "8g", 0.0559, 0.3045, 0.9296], ["La", "8g", 0.0592, 0.1883, 0.3209], ["Ir", "2a", 0, 0, 0], ["Ir", "8g", 0.1287, 0.2478, 0.6244], ["Pt", "2c", 0, 0.5, 0.25]], "relaxed_in": "r²SCAN", "starting_structure": "a calculated one from the Alexandria database"}, "values": {"mean_charges_e": {"La": 1.36, "Ir": -1.84, "Pt": -1.65}, "mean_basin_volumes_Å3": {"La": 22.3, "Ir": 31.4, "Pt": 31.4}}, "ground_state": {"method": "r²SCAN", "program": "our DFT code", "energy_above_hull_meV_per_atom": 0, "magnetic_order": "none"}, "run_times": {"this_property": ["Our DFT code, r²SCAN single point with Bader charges (14 atoms, 256 k-points): 22 s on 16 vCPUs (AMD EPYC)."]}}